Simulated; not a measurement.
{"series": "Core levels of the products of the adsorption of NbCl5 on bare oxides", "what_changes": "the oxide", "about": "These values are gathered from the members' own records, and the series may have further members that aren't given here. A pair of members is compared in the methods that have both. The methods disagree on it if two put it in opposite orders, each by more than any stated margin, and it's otherwise too close to tell if one is within that margin. Signs are counted likewise. A percentage is null where the mean size is within the margin. Agreement between methods doesn't show that they're right.", "quantities": [{"quantity": "Nb 3d5/2 binding energy from the clean face's vacuum level, in eV", "methods_and_checks": ["Plane-wave PAW DFT in VASP 6.6.1, as the difference of total energies with and without a core hole, corrected on a surface for the hole's periodic images. Each functional takes the same structure, which r²SCAN+rVV10 in our DFT code relaxed, mostly from a learned potential's proposal. Each element's binding energies are tied to one measured line, so the functionals' agreement on their size shows little, and it's their changes between members that test them. The runs have a frozen core, and on our test molecules r²SCAN's 2p shifts of Al, Si, P and S were on average 6 to 7% larger than all-electron PySCF's, by up to 0.6 eV, and some metals' were off by as large a share or more. A small shift whose initial- and final-state parts nearly cancel can be off by a larger one. A member with unlike atoms of an element gives the sort that its note names. Unless the quantity names an element, that atom can be of another element from one member to the next, as the one that binds comes first. Outside metals each face has its own zero, its vacuum level, so a change of binding energy between faces includes that of their potentials, and spectra wouldn't show it as it stands. Members can differ in their site and coverage, and their own records have the known errors."], "members": [{"member": "bare α-Al₂O₃(0001)", "note": "3d5/2 of Nb in Cl4Nb, bonded to 4 Cl, and to 3 O of the surface; its own record has a doubt; its sort is unchecked against measurements. Its energy was slow to settle, probably as electrons drifted into a level that the hole pulls down, so every functional's value may include some or all of that transfer.", "r²SCAN": 212.76, "HSE06": 212.94, "PBEsol": 212.19}, {"member": "bare monoclinic HfO₂(-111)", "note": "3d5/2 of Nb in Cl4Nb, bonded to 4 Cl, and to 2 O of the surface; its own record has a doubt; its sort is unchecked against measurements. Its energy was slow to settle, probably as electrons drifted into a level that the hole pulls down, so every functional's value may include some or all of that transfer.", "r²SCAN": 212.74, "HSE06": 212.86, "PBEsol": 212.17}], "agreement": {"margin": 0.1, "all methods": {"on_each_member's_sign": {"agree": 2, "disagree": 0}, "on_each_pair's_order": {"agree": 0, "disagree": 0, "too_close_to_tell": 1}}, "HSE06 against r²SCAN": {"on_each_member's_sign": {"agree": 2, "disagree": 0}, "on_each_pair's_order": {"agree": 0, "disagree": 0, "too_close_to_tell": 1}, "mean_difference": 0.15, "mean_absolute_difference_as_percent_of_the_mean_size": 0.1, "mean_absolute_difference_in_changes_between_members_as_percent_of_their_mean_size": null}, "PBEsol against r²SCAN": {"on_each_member's_sign": {"agree": 2, "disagree": 0}, "on_each_pair's_order": {"agree": 0, "disagree": 0, "too_close_to_tell": 1}, "mean_difference": -0.57, "mean_absolute_difference_as_percent_of_the_mean_size": 0.3, "mean_absolute_difference_in_changes_between_members_as_percent_of_their_mean_size": null}}}, {"quantity": "shift from free NbCl5's Nb bonded to 5 Cl, in eV", "methods_and_checks": ["Plane-wave PAW DFT in VASP 6.6.1, as the difference of total energies with and without a core hole, corrected on a surface for the hole's periodic images. Each functional takes the same structure, which r²SCAN+rVV10 in our DFT code relaxed, mostly from a learned potential's proposal. Each element's binding energies are tied to one measured line, so the functionals' agreement on their size shows little, and it's their changes between members that test them. The runs have a frozen core, and on our test molecules r²SCAN's 2p shifts of Al, Si, P and S were on average 6 to 7% larger than all-electron PySCF's, by up to 0.6 eV, and some metals' were off by as large a share or more. A small shift whose initial- and final-state parts nearly cancel can be off by a larger one. A member with unlike atoms of an element gives the sort that its note names. Unless the quantity names an element, that atom can be of another element from one member to the next, as the one that binds comes first. Outside metals each face has its own zero, its vacuum level, so a change of binding energy between faces includes that of their potentials, and spectra wouldn't show it as it stands. Members can differ in their site and coverage, and their own records have the known errors."], "members": [{"member": "bare α-Al₂O₃(0001)", "note": "3d5/2 of Nb in Cl4Nb, bonded to 4 Cl, and to 3 O of the surface; counted from free NbCl5's Nb bonded to 5 Cl; its own record has a doubt; its sort is unchecked against measurements. Its energy was slow to settle, probably as electrons drifted into a level that the hole pulls down, so every functional's value may include some or all of that transfer.", "r²SCAN": -1.95, "HSE06": -1.77, "PBEsol": -1.94}, {"member": "bare monoclinic HfO₂(-111)", "note": "3d5/2 of Nb in Cl4Nb, bonded to 4 Cl, and to 2 O of the surface; counted from free NbCl5's Nb bonded to 5 Cl; its own record has a doubt; its sort is unchecked against measurements. Its energy was slow to settle, probably as electrons drifted into a level that the hole pulls down, so every functional's value may include some or all of that transfer.", "r²SCAN": -1.97, "HSE06": -1.86, "PBEsol": -1.96}], "agreement": {"margin": 0.1, "all methods": {"on_each_member's_sign": {"agree": 2, "disagree": 0}, "on_each_pair's_order": {"agree": 0, "disagree": 0, "too_close_to_tell": 1}}, "HSE06 against r²SCAN": {"on_each_member's_sign": {"agree": 2, "disagree": 0}, "on_each_pair's_order": {"agree": 0, "disagree": 0, "too_close_to_tell": 1}, "mean_difference": 0.145, "mean_absolute_difference_as_percent_of_the_mean_size": 7.4, "mean_absolute_difference_in_changes_between_members_as_percent_of_their_mean_size": null}, "PBEsol against r²SCAN": {"on_each_member's_sign": {"agree": 2, "disagree": 0}, "on_each_pair's_order": {"agree": 0, "disagree": 0, "too_close_to_tell": 1}, "mean_difference": 0.01, "mean_absolute_difference_as_percent_of_the_mean_size": 0.5, "mean_absolute_difference_in_changes_between_members_as_percent_of_their_mean_size": null}}}, {"quantity": "Cl 2p3/2 binding energy from the clean face's vacuum level, in eV", "methods_and_checks": ["Plane-wave PAW DFT in VASP 6.6.1, as the difference of total energies with and without a core hole, corrected on a surface for the hole's periodic images. Each functional takes the same structure, which r²SCAN+rVV10 in our DFT code relaxed, mostly from a learned potential's proposal. Each element's binding energies are tied to one measured line, so the functionals' agreement on their size shows little, and it's their changes between members that test them. The runs have a frozen core, and on our test molecules r²SCAN's 2p shifts of Al, Si, P and S were on average 6 to 7% larger than all-electron PySCF's, by up to 0.6 eV, and some metals' were off by as large a share or more. A small shift whose initial- and final-state parts nearly cancel can be off by a larger one. A member with unlike atoms of an element gives the sort that its note names. Unless the quantity names an element, that atom can be of another element from one member to the next, as the one that binds comes first. Outside metals each face has its own zero, its vacuum level, so a change of binding energy between faces includes that of their potentials, and spectra wouldn't show it as it stands. Members can differ in their site and coverage, and their own records have the known errors."], "members": [{"member": "bare α-Al₂O₃(0001)", "note": "2p3/2 of Cl in Cl4Nb, bonded to Nb, and to Al of the surface; its own record has a doubt; its sort is unchecked against measurements", "r²SCAN": 204.49, "HSE06": 204.54, "PBEsol": 204.49}, {"member": "bare monoclinic HfO₂(-111)", "note": "2p3/2 of Cl in Cl4Nb, bonded to Nb, and to Hf of the surface; its sort is unchecked against measurements", "r²SCAN": 203.92, "HSE06": 203.96, "PBEsol": 203.94}], "agreement": {"margin": 0.1, "all methods": {"on_each_member's_sign": {"agree": 2, "disagree": 0}, "on_each_pair's_order": {"agree": 1, "disagree": 0}}, "HSE06 against r²SCAN": {"on_each_member's_sign": {"agree": 2, "disagree": 0}, "on_each_pair's_order": {"agree": 1, "disagree": 0}, "mean_difference": 0.045, "mean_absolute_difference_as_percent_of_the_mean_size": 0.0, "mean_absolute_difference_in_changes_between_members_as_percent_of_their_mean_size": 1.8}, "PBEsol against r²SCAN": {"on_each_member's_sign": {"agree": 2, "disagree": 0}, "on_each_pair's_order": {"agree": 1, "disagree": 0}, "mean_difference": 0.01, "mean_absolute_difference_as_percent_of_the_mean_size": 0.0, "mean_absolute_difference_in_changes_between_members_as_percent_of_their_mean_size": 3.5}}}, {"quantity": "shift from free NbCl5's Cl bonded to Nb, in eV", "methods_and_checks": ["Plane-wave PAW DFT in VASP 6.6.1, as the difference of total energies with and without a core hole, corrected on a surface for the hole's periodic images. Each functional takes the same structure, which r²SCAN+rVV10 in our DFT code relaxed, mostly from a learned potential's proposal. Each element's binding energies are tied to one measured line, so the functionals' agreement on their size shows little, and it's their changes between members that test them. The runs have a frozen core, and on our test molecules r²SCAN's 2p shifts of Al, Si, P and S were on average 6 to 7% larger than all-electron PySCF's, by up to 0.6 eV, and some metals' were off by as large a share or more. A small shift whose initial- and final-state parts nearly cancel can be off by a larger one. A member with unlike atoms of an element gives the sort that its note names. Unless the quantity names an element, that atom can be of another element from one member to the next, as the one that binds comes first. Outside metals each face has its own zero, its vacuum level, so a change of binding energy between faces includes that of their potentials, and spectra wouldn't show it as it stands. Members can differ in their site and coverage, and their own records have the known errors."], "members": [{"member": "bare α-Al₂O₃(0001)", "note": "2p3/2 of Cl in Cl4Nb, bonded to Nb, and to Al of the surface; counted from free NbCl5's Cl bonded to Nb (the mean of 5 such atoms, at 205.83 eV in r²SCAN, which lie from 205.43 to 206.10); its own record has a doubt; its sort is unchecked against measurements", "r²SCAN": -1.34, "HSE06": -1.34, "PBEsol": -1.34}, {"member": "bare monoclinic HfO₂(-111)", "note": "2p3/2 of Cl in Cl4Nb, bonded to Nb, and to Hf of the surface; counted from free NbCl5's Cl bonded to Nb (the mean of 5 such atoms, at 205.83 eV in r²SCAN, which lie from 205.43 to 206.10); its sort is unchecked against measurements", "r²SCAN": -1.91, "HSE06": -1.92, "PBEsol": -1.89}], "agreement": {"margin": 0.1, "all methods": {"on_each_member's_sign": {"agree": 2, "disagree": 0}, "on_each_pair's_order": {"agree": 1, "disagree": 0}}, "HSE06 against r²SCAN": {"on_each_member's_sign": {"agree": 2, "disagree": 0}, "on_each_pair's_order": {"agree": 1, "disagree": 0}, "mean_difference": -0.005, "mean_absolute_difference_as_percent_of_the_mean_size": 0.3, "mean_absolute_difference_in_changes_between_members_as_percent_of_their_mean_size": 1.8}, "PBEsol against r²SCAN": {"on_each_member's_sign": {"agree": 2, "disagree": 0}, "on_each_pair's_order": {"agree": 1, "disagree": 0}, "mean_difference": 0.01, "mean_absolute_difference_as_percent_of_the_mean_size": 0.6, "mean_absolute_difference_in_changes_between_members_as_percent_of_their_mean_size": 3.5}}}, {"quantity": "shift from the substrate's own line, of a surface atom that the species has changed, in eV", "methods_and_checks": ["Plane-wave PAW DFT in VASP 6.6.1, as the difference of total energies with and without a core hole, corrected on a surface for the hole's periodic images. Each functional takes the same structure, which r²SCAN+rVV10 in our DFT code relaxed, mostly from a learned potential's proposal. Each element's binding energies are tied to one measured line, so the functionals' agreement on their size shows little, and it's their changes between members that test them. The runs have a frozen core, and on our test molecules r²SCAN's 2p shifts of Al, Si, P and S were on average 6 to 7% larger than all-electron PySCF's, by up to 0.6 eV, and some metals' were off by as large a share or more. A small shift whose initial- and final-state parts nearly cancel can be off by a larger one. A member with unlike atoms of an element gives the sort that its note names. Unless the quantity names an element, that atom can be of another element from one member to the next, as the one that binds comes first. Outside metals each face has its own zero, its vacuum level, so a change of binding energy between faces includes that of their potentials, and spectra wouldn't show it as it stands. Members can differ in their site and coverage, and their own records have the known errors."], "members": [{"member": "bare α-Al₂O₃(0001)", "note": "1s of surface O bonded to 2 Al, and to Nb of the species; its own record has a doubt; its sort is unchecked against measurements", "r²SCAN": 1.08, "HSE06": 1.15, "PBEsol": 0.99}, {"member": "bare monoclinic HfO₂(-111)", "note": "4f7/2 of surface Hf bonded to 6 O, and to Cl of the species; its sort is unchecked against measurements", "r²SCAN": 0.04, "HSE06": 0.06, "PBEsol": 0.03}], "agreement": {"margin": 0.1, "all methods": {"on_each_member's_sign": {"agree": 1, "disagree": 0, "too_close_to_tell": 1}, "on_each_pair's_order": {"agree": 1, "disagree": 0}}, "HSE06 against r²SCAN": {"on_each_member's_sign": {"agree": 1, "disagree": 0, "too_close_to_tell": 1}, "on_each_pair's_order": {"agree": 1, "disagree": 0}, "mean_difference": 0.045, "mean_absolute_difference_as_percent_of_the_mean_size": 8.0, "mean_absolute_difference_in_changes_between_members_as_percent_of_their_mean_size": 4.8}, "PBEsol against r²SCAN": {"on_each_member's_sign": {"agree": 1, "disagree": 0, "too_close_to_tell": 1}, "on_each_pair's_order": {"agree": 1, "disagree": 0}, "mean_difference": -0.05, "mean_absolute_difference_as_percent_of_the_mean_size": 8.9, "mean_absolute_difference_in_changes_between_members_as_percent_of_their_mean_size": 7.7}}}]}